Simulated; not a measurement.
{"formula": "Ba3Cr2S6", "space_group": "R-3c", "property": "lattice thermal conductivity", "of": {"temperature_K": 300}, "method": {"name": "the phonons' Boltzmann equation with three-phonon, four-phonon and isotope scattering but none by spins, and wave-like tunnelling between branches, on forces from r²SCAN", "program": "The DFT code, phono3py 4.13 and FourPhonon 1.3, with our own scripts for the force constants", "known_error": "In our test of r²SCAN near 300 K on 44 crystals that are bonded in three dimensions, it lay typically 13% above single crystals' measured values and 50% above polycrystals', and one in ten was off by a factor of 2. None of those was a metal or a magnet, or held hydrogen."}, "notes": ["The conductivity is a mean over directions, for the perfect lattice as it is at 0 K, whether or not that survives to this temperature.", "The force constants were fitted to the forces in 64 randomly displaced supercells, with Born charges found by perturbation theory with PBEsol+U, on the crystal as relaxed in that, with a U of 2.8 eV on Cr.", "The forces are those of the ferrimagnetic state that was calculated, at 0 K. Heat that the spins carry is left out, and so is their scattering of phonons. That scattering would lower the lattice's part, above all where the spins are disordered. In our test at 300 K, MnF₂, MnO and MnTe, and NiO and Fe₂O₃ with a U, came out at 0.7 to 1.4 times their measured conductivities, but Cr₂O₃ at 3.4 times.", "The strongest bonds set the cubic forces' share, which says little of a loosely held atom.", "The carriers' medians are weighted by the heat that each mode carries, and that of the free path needn't be the product of the other two. These medians follow whichever modes still carry the heat, so more scattering can raise them.", "Branches are counted from the lowest at each wavevector.", "The phonons' mesh has 375 wavevectors, and a listed mode's share of the heat is that of all its equivalent wavevectors together. The modes nearest Γ also stand for the longer waves that the mesh misses, so their shares, and those of the lowest frequencies, depend on the mesh.", "Tunnelling between branches is in the conductivity, and is left out of the shares of the heat and of the medians.", "The grains' walls are taken to scatter every phonon. The values by axis within one grain have the bulk crystal's tunnelling.", "The heat capacity and the diffusivity too are the vibrations' alone.", "Wavevectors q are in the reciprocal axes of the conventional cell.", "The remaining notes are on the crystal's structure and ground state.", "The measured crystal that matches it was made under high pressure, and may be only metastable at normal pressure.", "r²SCAN can choose the wrong magnetic order, or give one to a crystal that really has none."], "caution": "The crystal's structure or ground state is in some doubt; see the notes after the results.", "values": {"conductivity_W_per_m_K": 2.2, "conductivity_by_axis_W_per_m_K": {"a": 1.8, "b": 1.8, "c": 2.9}, "isotopically_pure_conductivity_W_per_m_K": 2.2, "conductivity_in_100_nm_grains_W_per_m_K": 1.6, "conductivity_by_axis_within_one_100_nm_grain_W_per_m_K": {"a": 1.2, "b": 1.2, "c": 2.5}, "frequency_below_which_heat_is_carried_in_100_nm_grains_cm-1": {"50%": 58, "90%": 206}, "percent_of_heat_by_the_lowest_three_branches_in_100_nm_grains": 52, "lattice_thermal_diffusivity_mm2_per_s": 1.3, "isochoric_heat_capacity_MJ_per_m3_K": 1.61, "heat_carriers": {"median_free_path_nm": 24, "median_speed_km_per_s": 2.4, "median_lifetime_ps": 9.5, "percent_of_heat_capacity_that_carries_half_the_heat": 0.78}, "frequency_below_which_heat_is_carried_cm-1": {"50%": 45, "90%": 188}, "percent_of_heat_by_frequency_cm-1": {"0 to 50": 54, "50 to 100": 20, "100 to 150": 12, "150 to 200": 6, "200 to 250": 2, "250 to 300": 4, "over 300": 2}, "percent_of_heat_by_branch": {"1": 16, "2": 22, "3": 26, "4": 2, "5": 1, "6": 1, "7 to 66": 32}, "modes_that_carry_the_most_heat": [{"branch": 3, "at": "q = (1/5, 0, 0)", "equivalent_wavevectors": 6, "frequency_cm-1": 31, "speed_km_per_s": 4.8, "lifetime_ps": 32, "percent_of_heat": 9.3}, {"branch": 2, "at": "q = (1/5, 0, 0)", "equivalent_wavevectors": 6, "frequency_cm-1": 18, "speed_km_per_s": 2.8, "lifetime_ps": 41, "percent_of_heat": 4.0}, {"branch": 3, "at": "q = (1/5, 0, 1/5)", "equivalent_wavevectors": 6, "frequency_cm-1": 39, "speed_km_per_s": 4.4, "lifetime_ps": 16, "percent_of_heat": 3.1}, {"branch": 3, "at": "q = (0, 0, 1/5)", "equivalent_wavevectors": 2, "frequency_cm-1": 26, "speed_km_per_s": 4.7, "lifetime_ps": 34, "percent_of_heat": 2.7}, {"branch": 3, "at": "q = (0, 1/5, 1/5)", "equivalent_wavevectors": 6, "frequency_cm-1": 36, "speed_km_per_s": 4.0, "lifetime_ps": 16, "percent_of_heat": 2.6}, {"branch": 1, "at": "q = (1/5, 0, 0)", "equivalent_wavevectors": 6, "frequency_cm-1": 16, "speed_km_per_s": 2.4, "lifetime_ps": 31, "percent_of_heat": 2.2}, {"branch": 2, "at": "q = (1/5, 0, 1/5)", "equivalent_wavevectors": 6, "frequency_cm-1": 24, "speed_km_per_s": 2.8, "lifetime_ps": 26, "percent_of_heat": 2.2}, {"branch": 2, "at": "q = (0, 1/5, 1/5)", "equivalent_wavevectors": 6, "frequency_cm-1": 25, "speed_km_per_s": 2.8, "lifetime_ps": 27, "percent_of_heat": 2.1}], "heat_capacity_weighted_anharmonic_linewidth_percent_of_frequency": 2.2, "cubic_forces_at_classical_thermal_displacements_percent_of_harmonic": 18, "four_phonon_percent_of_heat_carrying_phonons_scattering": 4, "tunnelling_percent_of_conductivity": 11}, "structure": {"cell": {"a": 11.91, "c": 12.81}, "sites": [["Ba", "18e", 0.3854, 0, 0.25], ["Cr", "6a", 0, 0, 0.25], ["Cr", "6b", 0, 0, 0], ["S", "36f", 0.0321, 0.1708, 0.3784]], "relaxed_in": "r²SCAN", "starting_structure": "a measured one from the Crystallography Open Database"}, "ground_state": {"method": "r²SCAN", "program": "dft", "energy_above_hull_meV_per_atom": 26, "magnetic_order": "ferrimagnetic"}, "notes_on_the_results": {"notes": ["The conductivity would be 4% higher without four-phonon scattering, and unchanged in the relaxation-time approximation.", "Our own correction for the longest sound waves, which phono3py's mesh samples poorly, gives 13% of the conductivity.", "Tunnelling isn't calculated again for the mean values without four-phonon scattering, with one isotope of each element and in grains, but is held at 0.24 W/(m K).", "By the fitted force constants, the lowest optical mode at Γ is 62 cm⁻¹, moving the atoms mostly along c, with 97% of its kinetic energy on Ba; and the lowest mode of the waves that double the cell, at q = (1/2, 0, 1/2), is 45 cm⁻¹, with 74% of its kinetic energy on Ba and 19% on S.", "A separate calculation of its harmonic spectrum, by frozen waves, found no imaginary mode at its own wavevectors.", "The remaining notes are on the crystal's structure and ground state.", "Without a U, the gap in r²SCAN of a compound with moments on an open d shell can be several times too narrow."]}, "run_times": {"this_property": ["Drawing of randomly displaced supercells: 2 s on 4 vCPUs (Intel Xeon).", "r²SCAN single point, 68 runs (spin-polarised): from 21 s (66 atoms, 4 k-points) to 2.9 min (110 atoms, 12 k-points) on 16 vCPUs (AMD EPYC), summing to 59 min.", "PBEsol+U single point (22 atoms, 3×3×3 k-mesh, spin-polarised): 16 s on 4 vCPUs (AMD EPYC).", "PBEsol+U single point, 2 runs (22 atoms, spin-polarised): 10 s (108 k-points) and 18 s (128 k-points) on 16 vCPUs (AMD EPYC).", "PBEsol+U relaxation (22 atoms, 54 k-points, spin-polarised, 5 steps): 13 s on 16 vCPUs (AMD EPYC).", "PBEsol+U single point with band energies, 4 runs (22 atoms, 108 k-points, spin-polarised): from 10 s (bands at 6 k-points) to 27 s (bands at 51 k-points) on 16 vCPUs (AMD EPYC), summing to 67 s.", "PBEsol+U DFPT permittivity and Born charges with their ground state (22 atoms, 54 k-points, 288-point k-mesh for the field's response in a reduced basis, spin-polarised): 5.2 min on 32 vCPUs (AMD EPYC).", "phono3py and FourPhonon, phonon Boltzmann transport with three-phonon scattering and randomly sampled four-phonon processes, after a fit of force constants to given forces (22 atoms, 375 three-phonon q-points): 4.9 min on 16 vCPUs (Intel Xeon).", "Together these used 20 vCPU-hours."]}}